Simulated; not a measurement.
{"formula": "Ba2ScSnO6", "space_group": "Fm-3m", "property": "Bader charges", "method": {"name": "r²SCAN, with Bader's analysis of the density", "program": "our DFT code", "known_error": "In our tests on over 100 crystals, our DFT code's and VASP's mean charges of an element differed by 0.01 e in the median, and by about 0.3 e at most, in perchlorates, where our DFT code's match a calculation with all the electrons."}, "notes": ["A Bader charge is not an oxidation state: in a salt it's usually smaller, and in an alloy it also counts how the atoms share the space.", "Our own script averages the atoms' charges, and gives any maximum of the density on a bond between two like atoms of a non-metal or metalloid to those atoms.", "Electrons between the atoms, as in an electride, count as an atom's unless the density has a maximum there.", "The values leave out spin–orbit coupling.", "The remaining notes are on the crystal's structure and ground state.", "r²SCAN can give a metal moments that are too large, or that the real one lacks, and can choose the wrong order."], "caution": "The crystal's structure or ground state is in some doubt; see the notes after the results.", "values": {"mean_charges_e": {"Ba": 1.59, "Sc": 2.1, "Sn": 2.55, "O": -1.3}, "mean_basin_volumes_Å3": {"Ba": 22.2, "Sc": 8.2, "Sn": 9.5, "O": 13.6}}, "structure": {"cell": {"a": 8.316}, "sites": [["Ba", "8c", 0.25, 0.25, 0.25], ["Sc", "4a", 0, 0, 0], ["Sn", "4b", 0.5, 0.5, 0.5], ["O", "24e", 0.2522, 0, 0]], "relaxed_in": "r²SCAN", "starting_structure": "a calculated one from the Alexandria database"}, "ground_state": {"method": "r²SCAN", "program": "our DFT code", "energy_above_hull_meV_per_atom": 24, "magnetic_order": "ferromagnetic"}, "notes_on_the_results": {"notes": ["The remaining notes are on the crystal's structure and ground state.", "The crystal's carriers and moments are those of holes in its anions' p bands. A functional without exact exchange spreads such holes too far, and so can a hybrid on the same symmetric structure. A real crystal would probably trap them, on single anions or in bonds between two, and not be a magnetic metal."]}, "run_times": {"this_property": ["Our DFT code, r²SCAN single point with Bader charges (10 atoms, 9×9×9 k-mesh, spin-polarised): 32 s on 4 vCPUs (AMD EPYC)."]}}